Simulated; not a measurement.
{"formula": "CaSi(BO3)2", "space_group": "R-3", "property": "point defect", "of": {"defect": "F on O's site"}, "method": {"name": "r²SCAN supercell at one k-point, searched from several starting structures in PBEsol, corrected for its size, and set against HSE06's band edges", "program": "VASP 6.6.1, with our DFT code for the band edges and the permittivity, and pydefect 0.10.1 for the correction"}, "notes": ["Charges from +1 to −1 were calculated, in a supercell of 110 atoms whose images lie 10.6 Å apart. There, at one mean-value k-point, away from Γ, VASP relaxed eleven defect structures with PBEsol, and then, with r²SCAN, the best at each charge that the defect held. A relaxation stops, often at its first step in the second functional, once it is predicted to gain under 4 meV more in the first or 8 meV in the second, and that gain is counted. One that runs out of steps may have up to 50 meV left. The size correction (after Kumagai and Oba) uses a static permittivity of 7.3 to 9.0 by axis.", "The remaining notes are on the crystal's structure and ground state.", "The gap in r²SCAN is typically 20 to 30% too narrow, by our tests."], "caution": "Some of these results are doubtful; see the notes after them.", "values": {"host_band_gap_eV": 7.85, "stable_charges": [1, -1], "transition_levels": [{"charges": "+1/-1", "above_valence_band_eV": 5.65, "below_conduction_band_eV": 2.2}], "formation_energy_with_fermi_level_at_valence_band_top_eV": {"+1": -2.79, "0": 3.56, "-1": 8.51}, "formation_energy_with_fermi_level_in_mid_gap_eV": 1.14, "growth_for_these_energies": {"favours_the_defect": "most", "chemical_potentials_from_elements_at_0_K_eV": {"F": -4.84, "O": -4.29}, "in_equilibrium_with": ["the phases into which the crystal would decompose, in its place", "solid CaB₂O₄ from the Materials Project", "solid B₆O from the Materials Project", "solid CaF₂ from the Materials Project", "solid Ca₂B₆O₁₁ from the Materials Project"]}}, "structure": {"cell": {"a": 4.616, "c": 15.314}, "sites": [["Ca", "3a", 0, 0, 0], ["Si", "3b", 0, 0, 0.5], ["B", "6c", 0, 0, 0.2307], ["O", "18f", 0.0102, 0.4048, 0.9016]], "relaxed_in": "r²SCAN", "starting_structure": "a calculated one from the Open Quantum Materials Database"}, "ground_state": {"method": "r²SCAN", "program": "our DFT code", "energy_above_hull_meV_per_atom": 68, "magnetic_order": "none"}, "notes_on_the_results": {"notes": ["Aligned by the mean electrostatic potential, HSE06's valence-band top lies 0.89 eV below r²SCAN's, and its conduction-band bottom 0.22 eV above r²SCAN's, whose gap is 6.74 eV with the supercell's settings. Unless it is said below, a deep level stays put while those edges move, so its depth changes by that edge's shift.", "The level (+1/−1) takes more than one electron at once (negative U), and there the charge 0 lies 0.70 eV higher.", "At a charge of +1, it has 1 B at 1.42 Å, where O had 1 B at 1.37 Å and 1 Si at 1.79 Å (of which 1 Si is now 2.32 Å away), and lies 0.3 Å off the site. At a charge of −1, it has 1 B at 1.51 Å and 1 Ca at 2.26 Å, where O had 1 B at 1.37 Å, 1 Si at 1.79 Å and 1 Ca at 2.38 Å (of which 1 Si is now 2.78 Å away), and lies 1.3 Å off the site.", "These energies put the crystal 68 meV per atom above its competing phases of other formulas, so it is taken as level with them, which narrows the chemical potentials' range or fixes them.", "F₂ and O₂ are taken as no richer than at 1000 K and 1 bar, and all else is at 0 K. With the Fermi level less than 2.79 eV above the valence-band top its energy is below zero, so it would form until it had pushed the Fermi level back. No growth is in equilibrium with so unstable a crystal. Its own atoms' chemical potentials are on average 0.07 eV higher than those that are used, and one element's may be many times that, which would shift the formation energies, but not the levels.", "Only the nearest neighbours are listed, so longer bonds may be left out. HSE06 often makes so wide a gap too narrow, by a few tenths of an eV or, in the widest, by over 2 eV, so levels may lie further from one edge or both than is given, and one just inside the true gap may be missed. The edges' error also passes into the formation energies of charged states, and of those with a shallow or localised carrier."], "on_the_method": {"known_error": "Twenty donors' levels were 0.15 eV from measured ones on average, but the seven deeper than 0.1 eV were 0.4 off and the worst 1.4; formation energies were 0.5 eV off for Schottky and Frenkel pairs, nearly all in halides, and a like calculation of neutral oxygen vacancies was 0.8 eV off."}}, "run_times": {"this_property": ["Our DFT code, r²SCAN single point (10 atoms, 100 k-points): 5 s on 4 vCPUs (AMD EPYC).", "Our DFT code, HSE06 single point with band energies (10 atoms, 4×4×4 k-mesh, bands at 2 k-points): 29 s on 16 vCPUs (AMD EPYC).", "Our DFT code, r²SCAN single point with band energies (10 atoms, 200 k-points, bands at 4 k-points): 9 s on 4 vCPUs (AMD EPYC).", "Our DFT code, r²SCAN DFPT Γ-point phonons, permittivity and Born charges with their ground state (10 atoms, 100 k-points, further k-points of its own for the field's response): 13 s on 16 vCPUs (AMD EPYC).", "pydefect, finite-size charge corrections, 10 runs: 2 to 3 s each on 4 vCPUs, summing to 23 s.", "Its runs, timed or not, include those on the perfect crystal, and any on an element, but not those behind its hull of competing phases."]}}